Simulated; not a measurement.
{"formula": "Sc2S3", "space_group": "Fddd", "property": "barrier to an ion's migration", "of": {"ion": "Sc", "charge": 3, "mechanism": "vacancy", "path": "the easiest"}, "method": {"name": "r²SCAN in a supercell, on paths from nudged elastic bands in the learned potential PET-MAD", "program": "The DFT code, with UPET 0.3.1 and ASE 3.30 for the paths"}, "notes": ["The barrier is the least energy, above the lowest form of one isolated vacancy, at which the hops that were found join into an endless path. The energy to make the vacancy, its binding to other defects, and zero-point motion are left out.", "The supercell has 60 atoms and repeats every 10.4 Å, with the crystal's lattice held. The vacancy is made by removing Sc³⁺, against a uniform background charge, so no polaron goes with it. A real vacancy may take a lower charge than that.", "The potential's own values and the size corrections come from structures that the learned potential PET-MAD relaxed and DFT didn't. The potential was trained on r²SCAN, and has no notion of charge.", "Each energy has its own size correction, for the strain between the defect and its periodic copies, which the potential finds in a cell of 240 atoms. By a sum over point charges, the charge's interaction with its copies makes the barrier too high by about 0.9 eV divided by the static permittivity, which wasn't calculated.", "An element's sites are numbered in the order in which the structure lists them.", "Fixed settings of the search for hops, unless a run says otherwise: BFGS relaxes the defect's forms to 0.015 eV/Å or for 150 steps, whichever comes first. A band starts with 5 to 9 images between its ends, and has springs of 1 eV/Å² and the improved tangent. FIRE moves it to 0.3 eV/Å or for 25 steps, and then, with its top image climbing and looser limits for the others, to 0.04 eV/Å or for 80 steps. A band that passes a resting place is split there. A top image that hasn't settled is then moved on its own, by BFGS. A hop is given up if its ends relax to other places, if over 0.12 eV/Å is left on its top image, or if an atom jumps over 2.2 Å between images. In a larger cell BFGS relaxes each form and saddle to 0.01 eV/Å or for 110 steps, with a saddle kept from moving along its band. Any band still running 120 minutes into the search is stopped, and so is any relaxation at 180 minutes.", "Fixed settings of DFT's correction of a hop: it takes up to 10 quasi-Newton steps, which start from the potential's force constants and move no atom over 0.2 Å. They end once the next is predicted to change the energy by under 0.02 eV, or 0.06 after the last that is allowed, and that change is added. A saddle whose first forces reach 0.15 eV/Å (rms) is also tested by a step off it, if any step is left.", "The remaining notes are on the crystal's structure and ground state.", "The gap in r²SCAN is typically 20 to 30% too narrow, by our tests."], "structure": {"origin_choice": 2, "cell": {"a": 7.414, "b": 10.418, "c": 22.121}, "sites": [["Sc", "16g", 0.125, 0.125, 0.0414], ["Sc", "16g", 0.125, 0.125, 0.3775], ["S", "16e", 0.3654, 0.125, 0.125], ["S", "32h", 0.1166, 0.3702, 0.2056]], "relaxed_in": "r²SCAN", "starting_structure": "a calculated one from the Materials Project"}, "values": {"barrier_eV": 1.12, "path_crosses_the_crystal": "along a", "hops_calculated_in_DFT": [{"between": "Sc2 and Sc2", "length_Å": 3.71, "direction": "along a", "saddle_above_the_lowest_form_eV": 1.12}], "neighbours_of_the_moving_ion": {"at_the_limiting_saddle": "3 S at 2.38 to 2.44 Å", "nearest_other_atom_there": "S at 2.96 Å", "nearest_S_there_had_they_not_moved": "1.96 to 2.25 Å", "nearest_S_when_it_is_on_its_lattice_site": "6 at 2.57 to 2.61 Å"}, "size_correction_in_the_barrier_eV": -0.03, "by_the_learned_potential_alone": {"barrier_eV": 1.06, "energies_along_the_limiting_hop_without_size_correction_eV": [0.0, 0.2, 0.69, 1.09, 0.86, 0.93, 1.08, 0.46, 0.01], "limiting_hop_bows_by_Å": 1.1}}, "ground_state": {"method": "r²SCAN", "program": "dft", "energy_above_hull_meV_per_atom": 0, "magnetic_order": "none"}, "notes_on_the_results": {"notes": ["As the potential relaxes it, without DFT, the vacancy is lowest at Sc2. It is 0.32 eV higher at Sc1.", "In the potential, and before any correction for the cell's size, the limiting hop has a resting place on the way, 0.23 eV below the saddle.", "On the potential's vacancy and saddle, r²SCAN found forces of 0.09 eV/Å (rms). Relaxing them in r²SCAN moved atoms by up to 0.07 Å. That took 1 step for the vacancy and 1 step for the saddle.", "By the potential alone, on structures that it relaxed and with its size corrections, joining hops into one network in the ab plane takes 0.25 eV more than its own easiest path.", "Joining hops into one network in all three directions takes 1.89 eV, by a calculation that rests partly on structures which only the potential relaxed.", "In the supercell the potential has 1.09 eV for the saddle that limits its own easiest path, and on the same structures, with no atom moved, a second potential, PET-OMat, has 1.09 eV.", "The search follows a limited number of forms and hops, and can miss a lower path. Of 8 candidate hops, all were followed to a saddle."]}, "run_times": {"this_property": ["The learned potential PET-MAD, relaxations and nudged elastic bands for a vacancy's hops (59 atoms, at least 8 paths, minima and saddles relaxed again with 239 atoms): 16 min on 16 vCPUs (AMD EPYC).", "The learned potential PET-MAD, finite-difference Hessian to precondition DFT's steps, 2 runs (59 atoms): 35 to 38 s each on 4 vCPUs (AMD EPYC).", "r²SCAN single point, 4 runs (59 atoms, 1 k-point, charged cell): 14 to 20 s each on 4 vCPUs (AMD EPYC), summing to 68 s.", "Together these used 4.4 vCPU-hours."]}}